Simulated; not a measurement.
{"material": "amorphous B₇₄H₁₉C₇ at 2.103 g/cm³", "family": "covalent amorphous films", "design": {"base": "B", "second": "H", "second_percent": 19, "third": "C", "third_percent": 7, "fourth": null, "fourth_percent": 0, "packing": 92}, "nominal_atomic_percent": {"B": 74.0, "C": 7.0, "H": 19.0}, "method": "One cell of this glass, which learned potentials quenched from the melt and DFT then relaxed. One cell's values scatter about the glass's. Springs hindered gas molecules from forming while it was hot, and where there is Si they also hinder any O from bonding to C or H. The density is an input. So fast a quench leaves far more dangling bonds than a real film has, and the composition may really crystallise or unmix. VASP then calculated the cells in r²SCAN+rVV10 at one k-point, without spin. A cell counts as relaxed if no force is over 0.15 eV/Å. A learned potential proposes how the ions follow a strain or a field, and directions in which it slides are pinned. That can leave one cell's modulus a fifth too high. The moduli are Voigt's averages, an upper bound. Neighbours are counted within 0.4 Å of the sum of their covalent radii but not across four-membered rings, and their means are over the atoms other than hydrogen. The mean bond length averages each kind of bond's median, and leaves out bonds to hydrogen. The formation energy is from the elements' crystals and molecules, whose runs had their own cutoff and k-meshes, with no correction. The electrons' responses are plain r²SCAN's. The spectrum is of independent electrons on a finer mesh, with the empty bands raised by HSE06's shift. The index is at 633 nm, from ε∞ in a finite field, with that spectrum's dispersion. A defect's absorption can pull a cell's index below √ε∞.", "check_against_measurements": {"summary": "Against measurements on deposited films, at their measured densities, this method's mean error, and its root-mean-square error in a change, were: Young's modulus 15% high and 31% (9 cases, and 4 with no value); index 31% high and 76% (10 cases, and 7 with no value); dielectric constant κ 4% low and 23% (13 cases, and 1 with no value). Over amorphous materials of all sorts, they were 1% high and 2% for 50 bond lengths, and 1% high and 13% for 53 coordination numbers. The index did no better than predicting no change. No formation energy or thermal conductivity was compared.", "properties": {"Young's modulus": {"bar": "missed, with an error in a change of 31%, against a bar of 22% and 143% for predicting no change", "least_change_taken_as_resolved": "37%"}, "dielectric constant κ": {"bar": "missed, with an error in a change of 23%, against a bar of 15% and 40% for predicting no change", "least_change_taken_as_resolved": "27%"}, "mean bond length": {"bar": "missed, with an error in a change of 2.7% among films, against a bar of 2% and 22% for predicting no change", "least_change_taken_as_resolved": "4%"}, "mean coordination number": {"bar": "missed, with an error in a change of 13% (15% among films), against a bar of 10% and 69% for predicting no change", "least_change_taken_as_resolved": "17%"}}, "failed": {"refractive index": "an error in a change of 76%, against a bar of 3.5% and 18% for predicting no change"}}, "atoms_in_the_cell": {"B": 84, "C": 8, "H": 22}, "density_g_per_cm3": 2.103, "youngs_modulus_gpa": 261.454, "mean_coordination": 5.761, "mean_bond_length_angstrom": 1.765, "formation_energy_ev_per_atom": 0.172, "pressure_gpa": 2.807, "bulk_modulus_gpa": 151.575, "shear_modulus_gpa": 107.815, "hse06_gap_between_levels_at_gamma_ev": 0.834, "failures": ["It gave no response to a field. The electrons didn't reach self-consistency."], "structure_from_the_learned_potential": {"cubic_cell_side_angstrom": 9.323, "positions_angstrom": {"B": [[1.43, 5.809, 5.252], [1.345, 4.64, 0.792], [0.65, 8.872, 3.511], [0.374, 1.59, 5.502], [9.321, 7.292, 3.248], [5.977, 1.892, 5.893], [2.363, 5.36, 2.588], [7.002, 2.39, 0.342], [8.451, 3.466, 9.271], [7.279, 0.625, 4.189], [3.474, 8.149, 6.613], [4.116, 0.153, 0.663], [7.786, 0.408, 7.16], [8.317, 5.215, 6.606], [0.712, 5.446, 6.752], [3.581, 4.015, 2.57], [5.453, 4.851, 6.344], [8.798, 1.913, 0.717], [5.956, 9.083, 3.217], [3.976, 3.652, 4.25], [0.921, 3.046, 4.711], [6.477, 8.336, 4.633], [7.826, 5.502, 4.86], [6.974, 1.983, 7.287], [7.854, 7.026, 4.106], [7.338, 2.736, 2.836], [0.019, 7.988, 0.138], [8.606, 3.766, 2.562], [3.103, 7.965, 0.836], [2.573, 6.259, 4.108], [0.731, 7.182, 6.338], [7.471, 0.714, 0.561], [6.985, 2.355, 4.592], [5.519, 7.156, 8.603], [6.148, 8.061, 1.864], [2.548, 3.459, 5.095], [0.902, 5.906, 3.594], [6.208, 7.239, 3.331], [1.65, 8.152, 8.934], [0.055, 4.713, 5.172], [2.047, 7.637, 7.32], [2.046, 3.668, 1.969], [7.382, 9.199, 2.051], [7.517, 3.899, 4.177], [2.567, 6.751, 8.811], [5.579, 3.462, 4.961], [8.691, 0.717, 3.003], [8.175, 6.304, 0.805], [1.196, 1.341, 7.124], [8.224, 7.052, 8.501], [3.869, 6.639, 7.535], [6.178, 5.066, 4.684], [9.053, 8.583, 2.044], [9.077, 0.243, 0.521], [6.734, 5.936, 6.127], [3.972, 5.366, 3.662], [2.476, 0.231, 0.214], [5.183, 9.244, 8.6], [2.689, 2.717, 3.35], [9.252, 7.974, 4.912], [3.664, 1.038, 8.586], [8.925, 4.8, 1.005], [6.323, 7.677, 6.167], [0.328, 2.504, 8.433], [0.663, 4.663, 2.428], [6.743, 4.887, 7.743], [1.967, 2.098, 5.791], [5.0, 8.017, 0.666], [4.911, 8.77, 5.654], [8.839, 1.879, 6.95], [8.321, 3.499, 7.486], [8.105, 8.914, 8.628], [3.473, 1.837, 5.133], [4.12, 6.591, 0.078], [4.163, 0.312, 7.146], [0.83, 2.942, 2.964], [6.673, 0.606, 8.474], [7.763, 7.319, 2.181], [5.055, 8.079, 7.258], [8.998, 0.364, 4.669], [7.792, 8.87, 5.622], [3.184, 5.073, 5.302], [2.267, 0.124, 7.739], [8.642, 2.972, 5.46]], "C": [[4.662, 1.034, 5.789], [6.285, 2.783, 1.684], [5.465, 5.849, 3.493], [3.986, 5.276, 6.683], [6.981, 3.343, 8.32], [8.984, 6.518, 7.274], [8.93, 2.15, 2.313], [6.806, 6.194, 8.76]], "H": [[1.807, 0.924, 0.905], [1.379, 4.753, 7.436], [2.823, 7.409, 4.019], [2.735, 7.809, 1.943], [2.433, 6.098, 1.674], [4.307, 5.551, 0.609], [1.797, 9.158, 3.441], [5.393, 2.203, 1.873], [5.964, 3.812, 1.573], [4.968, 0.4, 3.196], [1.844, 5.569, 9.212], [3.734, 2.23, 8.599], [2.03, 2.422, 7.03], [5.786, 5.342, 2.577], [3.712, 8.137, 5.313], [2.997, 1.519, 3.453], [3.579, 4.514, 7.359], [1.374, 3.048, 8.634], [5.484, 3.44, 6.328], [4.28, 3.97, 1.641], [4.348, 0.842, 1.581], [6.593, 5.762, 0.442]]}}, "structure_relaxed_by_dft": {"cubic_cell_side_angstrom": 9.323, "positions_angstrom": {"B": [[1.469, 5.381, 5.12], [1.264, 4.636, 0.709], [0.68, 8.902, 3.522], [0.342, 1.59, 5.56], [0.017, 7.325, 3.237], [5.857, 1.93, 5.905], [2.413, 5.466, 2.506], [6.933, 2.381, 0.347], [8.424, 3.476, 9.271], [7.279, 0.613, 4.137], [3.592, 7.828, 6.54], [4.164, 0.152, 0.677], [7.766, 0.417, 7.173], [8.313, 5.226, 6.669], [0.738, 5.477, 6.682], [3.593, 4.128, 2.453], [5.464, 4.838, 6.309], [8.815, 1.956, 0.732], [5.927, 9.03, 3.216], [3.917, 3.713, 4.148], [0.786, 3.072, 4.797], [6.487, 8.3, 4.632], [7.822, 5.513, 4.888], [6.864, 1.957, 7.31], [7.878, 7.031, 4.136], [7.362, 2.703, 2.882], [0.068, 8.12, 0.137], [8.655, 3.787, 2.677], [3.143, 8.023, 0.85], [2.518, 6.31, 4.08], [0.698, 7.338, 6.354], [7.444, 0.727, 0.601], [6.954, 2.349, 4.606], [5.538, 7.104, 8.635], [6.182, 8.051, 1.872], [2.371, 3.588, 4.846], [0.966, 5.965, 3.456], [6.237, 7.208, 3.343], [1.693, 8.244, 8.9], [9.224, 4.626, 5.284], [2.063, 7.956, 7.201], [2.038, 3.747, 1.877], [7.384, 9.241, 2.103], [7.599, 3.898, 4.214], [2.606, 6.877, 8.772], [5.443, 3.402, 4.973], [8.73, 0.74, 3.009], [8.058, 6.226, 0.848], [1.174, 1.491, 7.216], [8.306, 7.073, 8.545], [4.054, 6.509, 7.592], [6.178, 5.022, 4.71], [9.093, 8.625, 2.058], [9.089, 0.345, 0.508], [6.729, 5.95, 6.159], [3.949, 5.403, 3.601], [2.517, 0.318, 0.325], [5.181, 9.149, 8.594], [2.741, 2.759, 3.121], [9.255, 7.985, 4.91], [3.668, 1.027, 8.58], [8.852, 4.775, 1.051], [6.399, 7.687, 6.192], [0.263, 2.5, 8.465], [0.673, 4.723, 2.396], [6.786, 4.892, 7.75], [1.975, 2.141, 5.76], [5.014, 7.994, 0.671], [4.997, 8.58, 5.616], [8.795, 1.841, 6.995], [8.273, 3.511, 7.489], [8.132, 8.96, 8.641], [3.381, 1.379, 5.458], [4.112, 6.537, 0.051], [4.019, 0.152, 7.192], [0.889, 3.012, 2.981], [6.633, 0.593, 8.505], [7.792, 7.349, 2.164], [5.064, 7.975, 7.251], [9.0, 0.37, 4.693], [7.779, 8.864, 5.589], [3.205, 5.088, 5.212], [2.202, 0.342, 7.925], [8.564, 2.944, 5.566]], "C": [[4.667, 0.817, 5.779], [6.298, 2.816, 1.722], [5.474, 5.835, 3.508], [3.989, 5.188, 6.658], [6.936, 3.333, 8.317], [9.04, 6.57, 7.291], [8.966, 2.18, 2.33], [6.872, 6.18, 8.802]], "H": [[1.915, 0.974, 1.105], [1.319, 4.782, 7.443], [2.686, 7.472, 4.179], [2.776, 7.84, 1.954], [2.43, 6.178, 1.596], [4.228, 5.507, 0.607], [1.824, 9.21, 3.486], [5.383, 2.284, 1.975], [6.026, 3.867, 1.634], [4.922, 0.327, 3.236], [1.801, 5.572, 9.185], [3.879, 2.206, 8.509], [2.088, 2.571, 6.94], [5.814, 5.319, 2.597], [3.864, 7.912, 5.241], [3.005, 1.599, 3.063], [3.559, 4.403, 7.303], [1.357, 2.985, 8.59], [5.317, 3.188, 6.281], [4.342, 4.047, 1.565], [4.49, 0.843, 1.558], [6.631, 5.74, 0.501]]}}, "run_times": ["melt and quenches on learned NEPs in LAMMPS, and an anneal on PET-MAD-S 1.6, 6 runs (114 to 116 atoms): 5,991 to 7,577 s each on 4 vCPUs (AMD EPYC).", "r²SCAN+rVV10 relaxation in VASP, 6 runs (114 to 116 atoms): 409 to 825 s each on 16 vCPUs (AMD EPYC, Intel Xeon).", "r²SCAN response to a field in VASP, 3 runs (116 atoms): 445 to 859 s each on 16 vCPUs (AMD EPYC, Intel Xeon).", "r²SCAN+rVV10 force constants in VASP, with no result: 448 s on 16 vCPUs (AMD EPYC).", "r²SCAN+rVV10 elastic constants in VASP, with no result: 442 s on 16 vCPUs (AMD EPYC).", "HSE06 levels in VASP, 4 runs (114 to 116 atoms): 45 to 62 s each on 16 vCPUs (AMD EPYC, Intel Xeon).", "r²SCAN optical spectrum in VASP, 4 runs (114 to 116 atoms): 159 to 215 s each on 16 vCPUs (AMD EPYC, Intel Xeon).", "r²SCAN+rVV10 force constants in VASP, 2 runs (116 atoms): 439 to 626 s each on 16 vCPUs (AMD EPYC, Intel Xeon).", "r²SCAN+rVV10 elastic constants in VASP, 5 runs (114 to 116 atoms): 762 to 1,670 s each on 16 vCPUs (AMD EPYC, Intel Xeon).", "r²SCAN response to a field in VASP, with no result: 1,962 s on 16 vCPUs (AMD EPYC)."]}